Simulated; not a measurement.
{"formula": "Cs2HgTe", "space_group": "Fm-3m", "property": "spin–orbit splittings at the band edges", "method": {"name": "r²SCAN with spin–orbit coupling", "program": "dft", "known_error": "In our tests on 11 semiconductors with no atom heavier than tellurium, r²SCAN's split-off energies were typically 5% under the measured ones (in Carrier and Wei, arXiv:cond-mat/0403409), while its gaps are usually too narrow, and its spin splittings have had only one test against measurement (Sakano et al., arXiv:1205.3005)."}, "notes": ["The bands, and so the gap, were made self-consistent with spin–orbit coupling, with no atom moved.", "The crystal has an inversion, which with time reversal keeps every level twofold, so no band's spins are split.", "Coordinates of k are in the reciprocal axes of the conventional cell.", "The remaining notes are on the crystal's structure and ground state.", "The gap in r²SCAN+rVV10 is typically 20 to 30% too narrow, by our tests.", "With spin–orbit coupling a gap in r²SCAN+rVV10 is usually too narrow, so it needn't be nearer the real one than the gap without."], "structure": {"cell": {"a": 8.855}, "sites": [["Cs", "8c", 0.25, 0.25, 0.25], ["Hg", "4a", 0, 0, 0], ["Te", "4b", 0.5, 0.5, 0.5]], "relaxed_in": "r²SCAN+rVV10", "starting_structure": "a calculated one from the Materials Project"}, "values": {"r²SCAN_gap_without_the_coupling_eV": 2.11, "r²SCAN_gap_with_the_coupling_eV": 1.88, "valence_top_at": "L", "conduction_bottom_at": "near k = (0.46, 0, 0)", "valence_split_off_energy_eV": 0.62, "valence_spin_splitting_meV": 0, "valence_spin_splitting_coefficient_α_eV_Å": 0, "conduction_spin_splitting_meV": 0, "conduction_spin_splitting_coefficient_α_eV_Å": 0}, "ground_state": {"method": "r²SCAN+rVV10", "program": "dft", "energy_above_hull_meV_per_atom": 12, "magnetic_order": "none"}, "notes_on_the_results": {"notes": ["Without the coupling, the valence edge at L has three levels within 247 meV. With it, the second pair of levels there lies 135 meV lower than the first, and the third 716 meV lower. That fits one threefold level which the crystal field has split, with a split-off energy of 621 meV, though the levels' orbitals weren't examined.", "Without the coupling, the conduction edge isn't a threefold level that lies clear of the other bands, so it gets no split-off energy."]}, "run_times": {"this_property": ["r²SCAN single point, 2 runs (4 atoms): 3 s (4×4×4 k-mesh) and 6 s (6×6×6 k-mesh) on 4 vCPUs (Intel Xeon).", "r²SCAN single point with band energies, 3 runs (4 atoms, 4×4×4 k-mesh): from 4 s (bands at 27 k-points) to 6 s (bands at 33 k-points) on 4 vCPUs, summing to 15 s.", "r²SCAN+SOC single point with band energies (4 atoms, 4×4×4 k-mesh, with a search for the band edges over many further k-points): 5 s on 16 vCPUs (Intel Xeon).", "Together these used 2.9 vCPU-minutes."]}}